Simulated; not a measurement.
{"formula": "Na2ZnSbH", "space_group": "P2_1/m", "property": "orbital make-up of the electronic states", "method": {"name": "r²SCAN, with Löwdin's projections of the states", "program": "our DFT code", "known_error": "In our tests on 61 crystals, our DFT code and VASP agreed within 0.05 eV on a centre and 1 point on a share nine times in ten, but another choice of orbitals often changes a share by 10 to 60% of itself, and typically moves a centre by 0.1 eV, or by 0.3 for an early metal's d and 0.7 for a metal's p."}, "notes": ["Our DFT code projects the states on free atoms' orbitals, made orthogonal by Löwdin's method, and our own script averages over energy, so counts and shares are approximate.", "A shell's centre is the mean energy of the middle 80% of its filled states, over all its element's atoms, and its marks are the means around their 10% and 90% points. Its count includes its share of the bonds, so a formally empty shell has one too.", "In our tests against measurement (in arXiv:1505.05245 and arXiv:2007.11150), r²SCAN put the d states of Zn and Cd 1.6 to 3.2 eV too high.", "Energies are from the valence-band top, and states are counted down to −12 eV, or −17 for Zn 3d, Sb 5s and Sb 5p. A shell may have gaps between its marks, so its centre is a mean and needn't be a level. Weight in a distant band can pull a mark far out, and the centre too.", "The shares of the highest filled and the lowest empty state are means over any states that are degenerate with them. Those within 0.3 eV can differ, since a flatter band nearby can outweigh that state.", "These states are calculated without spin–orbit coupling, which would split Sb 5p.", "The remaining notes are on the crystal's structure and ground state.", "The gap in r²SCAN is typically 20 to 30% too narrow, by our tests.", "With spin–orbit coupling a gap in r²SCAN is usually too narrow, so it needn't be nearer the real one than the gap without."], "caution": "Some of these results are doubtful; see the notes after them.", "values": {"filled_shells": {"Zn 3d": {"electrons_per_atom": 10.0, "centre_eV": -7.02, "lower_mark_eV": -7.4, "upper_mark_eV": -6.7}, "Sb 5s": {"electrons_per_atom": 1.7, "centre_eV": -8.4, "lower_mark_eV": -9.2, "upper_mark_eV": -5.1}, "Sb 5p": {"electrons_per_atom": 4.7, "centre_eV": -1.27, "lower_mark_eV": -3.4, "upper_mark_eV": -0.3}, "H 1s": {"electrons_per_atom": 1.6, "centre_eV": -3.88, "lower_mark_eV": -6.7, "upper_mark_eV": -1.1}}, "shares_within_0.3_eV_of_the_valence_band_top_percent": {"Sb 5p": 90, "H 1s": 2, "Zn 3d": 1, "the rest": 7}, "shares_within_0.3_eV_of_the_conduction_band_bottom_percent": {"Sb 5p": 4, "Sb 5s": 3, "the rest": 92}, "shares_of_the_highest_filled_state_percent": {"Sb 5p": 87, "H 1s": 7, "Zn 3d": 1, "Sb 5s": 1, "the rest": 4}, "shares_of_the_lowest_empty_state_percent": {"Sb 5s": 4, "Sb 5p": 3, "the rest": 94}}, "structure": {"cell": {"a": 6.335, "b": 4.383, "c": 8.435, "beta": 108.91}, "sites": [["Na", "2e", 0.1888, 0.25, 0.406], ["Na", "2e", 0.2236, 0.25, 0.9516], ["Zn", "2e", 0.5771, 0.25, 0.7629], ["Sb", "2e", 0.6558, 0.25, 0.2928], ["H", "2e", 0.8484, 0.25, 0.842]], "relaxed_in": "r²SCAN", "starting_structure": "a calculated one from the Alexandria database"}, "ground_state": {"method": "r²SCAN", "program": "our DFT code", "energy_above_hull_meV_per_atom": 20, "magnetic_order": "none"}, "notes_on_the_results": {"notes": ["The rest of the states lies in shells that aren't named, such as most elements' outer s, or in no orbital, as between the atoms. At the conduction-band bottom it is so large that the named shells are a poor description. Most metals' empty p shells aren't projected on, so their neighbours' counts and shares take in part of that weight."]}, "run_times": {"this_property": ["Our DFT code, r²SCAN single point with density of states (10 atoms, 120 k-points, 910-point k-mesh for the density of states): 10 s on 16 vCPUs (AMD EPYC)."]}}